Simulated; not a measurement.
{"formula": "Mg2ZnWO6", "space_group": "R3", "property": "band gap", "method": {"name": "HSE06, without phonons or spin–orbit coupling, but for the values that name the coupling", "program": "dft"}, "notes": ["HSE06's band edges were sought on its k-mesh, at points where the ground state's bands lie at or near their edges, and where its own levels pointed to a narrower gap. So a place that symmetry doesn't fix is usually taken from those bands, and is only rough.", "The change that spin–orbit coupling makes to the gap is from HSE06 made self-consistent with it.", "Coordinates of k are in the reciprocal axes of the conventional cell."], "values": {"band_gap_eV": 4.51, "gap_type": "indirect", "valence_top_at": "near k = (0, 0, 0.75)", "conduction_bottom_at": "zone-boundary point k = (0, 0.5, 1)", "least_direct_gap_eV": 4.66, "least_direct_gap_at": "near k = (0, 0, 0.86)", "band_gap_with_spin_orbit_eV": 4.43, "least_direct_gap_with_spin_orbit_eV": 4.56}, "structure": {"cell": {"a": 5.15, "c": 13.976}, "sites": [["Mg", "3a", 0, 0, 0], ["Mg", "3a", 0, 0, 0.5006], ["Zn", "3a", 0, 0, 0.2306], ["W", "3a", 0, 0, 0.7047], ["O", "9b", 0.0043, 0.3597, 0.4318], ["O", "9b", 0.0024, 0.7109, 0.6071]], "relaxed_in": "r²SCAN", "starting_structure": "a calculated one from the Alexandria database"}, "ground_state": {"method": "r²SCAN", "program": "dft", "energy_above_hull_meV_per_atom": 38, "band_gap_eV": 3.36, "band_gap_with_spin_orbit_eV": 3.29, "magnetic_order": "none"}, "notes_on_the_results": {"on_the_method": {"known_error": "In our tests on 35 oxides of early transition metals to which it gave over 4 eV, HSE06's gap was always wider than the measured one, mostly an edge of absorption, by 1.0 eV on average."}}, "run_times": {"this_property": ["HSE06 single point with band energies, 2 runs (10 atoms): 15 s (50 k-points, bands at 3 k-points) and 20 s (4×4×4 k-mesh, bands at 4 k-points) on 16 vCPUs (AMD EPYC).", "HSE06+SOC single point with band energies (10 atoms, 50 k-points, bands at 3 k-points): 1.7 min on 16 vCPUs (AMD EPYC).", "Together these used 36 vCPU-minutes."]}}